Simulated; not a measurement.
{"formula": "YAsS", "space_group": "P4/nmm", "property": "electric field gradients and quadrupole couplings", "method": {"name": "r²SCAN", "program": "dft", "known_error": "In our tests on 74 crystals, 83 quadrupole couplings of various elements lay typically 10% from the measured ones, and within 25% four times in five, though small ones can be far off."}, "notes": ["The gradients are for atoms at rest. Vzz is the tensor's principal value of largest size. A coupling is the size of eQVzz/h, for the isotope's tabulated quadrupole moment Q (Stone, IAEA, INDC(NDS)-0833, 2021)."], "caution": "Some of these results are doubtful; see the notes after them.", "structure": {"origin_choice": 2, "cell": {"a": 3.815, "c": 8.521}, "sites": [["Y", "2c", 0.25, 0.25, 0.2907], ["As", "2a", 0.75, 0.25, 0], ["S", "2c", 0.25, 0.25, 0.6259]], "relaxed_in": "r²SCAN", "starting_structure": "a calculated one from the Alexandria database"}, "values": {"sites": {"Y": {"Vzz_1e21_V_per_m2": 2.0, "asymmetry": 0.0}, "As": {"Vzz_1e21_V_per_m2": -31.9, "asymmetry": 0.0, "Vzz_axis": "along c", "isotope": "75As", "quadrupole_coupling_size_MHz": 240, "highest_NQR_line_MHz": 120}, "S": {"Vzz_1e21_V_per_m2": -2.52, "asymmetry": 0.0, "isotope": "33S", "quadrupole_coupling_size_MHz": 4.23, "highest_NQR_line_MHz": 2.12}}}, "ground_state": {"method": "r²SCAN", "program": "dft", "energy_above_hull_meV_per_atom": 18, "magnetic_order": "none"}, "notes_on_the_results": {"notes": ["By Löwdin's projections, As's p orbital along the axis of Vzz holds 1.47 electrons, and the two across it 1.00 each on average. These counts move charge from anions to cations, so they compare only between sites with like neighbours, and to about 0.03 electron. In our tests such counts followed large changes of a gradient, but not always those of about 10%.", "At Y and S, a coarser mesh of k-points may change the gradient by up to a quarter, or by 0.04 × 10²¹ V/m² where it is small.", "The remaining notes are on the crystal's structure and ground state.", "The crystal lies 18 meV per atom above another structure of this formula, one built by analogy with a form of GdAsS, in space group Pnma."]}, "run_times": {"this_property": ["r²SCAN single point with electric field gradients (6 atoms, 3,150 k-points): 4 s on 16 vCPUs (AMD EPYC).", "r²SCAN single point with electric field gradients (6 atoms, 1,440 k-points): 15 s on 4 vCPUs (Intel Xeon).", "r²SCAN single point (6 atoms, 648 k-points): 12 s on 4 vCPUs (Intel Xeon).", "Together these used 2.9 vCPU-minutes."]}}